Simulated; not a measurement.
{"formula": "Cu2O3", "space_group": "Cmmm", "property": "a calculation that gave no result", "of": {"calculation": "the phonons' Boltzmann equation", "settings": {"functional": "r2SCAN", "temperature": 300, "grain": 100}}, "method": {"name": "the phonons' Boltzmann equation, for the crystal as relaxed in r²SCAN", "program": "dft"}, "notes": ["The remaining notes are on the crystal's structure and ground state.", "Without a U, r²SCAN can turn an insulating oxide or halide with moments into a metal.", "r²SCAN can give a metal moments that are too large, or that the real one lacks, and can choose the wrong order."], "caution": "The crystal's structure or ground state is in some doubt; see the notes after the results.", "structure": {"cell": {"a": 7.301, "b": 9.438, "c": 2.867}, "sites": [["Cu", "2a", 0, 0, 0], ["Cu", "2b", 0.5, 0, 0], ["Cu", "4f", 0.25, 0.25, 0.5], ["O", "4j", 0, 0.1301, 0.5], ["O", "8p", 0.1804, 0.3686, 0]], "relaxed_in": "r²SCAN", "starting_structure": "a calculated one from the Alexandria database"}, "ground_state": {"method": "r²SCAN", "program": "dft", "energy_above_hull_meV_per_atom": 79, "magnetic_order": "ferromagnetic", "kind_of_order_is_decided_in_this_method": false}, "notes_on_the_results": {"notes": ["The conductivity isn't settled, since in 2 of the first 2 pairs of displaced supercells the electrons settled with other magnetic moments than the crystal's at rest. The supercells have other k-points and another smearing than the ground state, which can change a metal's moments too.", "The remaining notes are on the crystal's structure and ground state.", "Another structure of this formula, one from the Materials Project in space group Fdd2, lies 6 meV per atom below the crystal.", "The magnetic order is undecided, since the lowest states are too close to rank with confidence."]}, "run_times": {"this_calculation": ["Drawing of randomly displaced supercells: 1 s on 4 vCPUs (AMD EPYC).", "r²SCAN single point, 4 runs (spin-polarised): from 20 s (30 atoms, 48 k-points) to 52 s (50 atoms, 36 k-points) on 16 vCPUs (AMD EPYC), summing to 2.3 min.", "Together these used 37 vCPU-minutes."]}}